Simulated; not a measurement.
{"formula": "Ni15CuSb4", "space_group": "P4/mmm", "property": "relaxed structure and formation energy", "method": {"name": "r²SCAN", "program": "dft", "known_error": "On magnetic metals in our tests, it missed measured formation enthalpies by 0.08 eV per atom and volumes by 2% on average. Its competing phases and elements may have used any of our builds. Put on one zero, their energies agreed within 0.13 meV per atom in nine of ten, but about one magnetic run in fifty ended in another state."}, "notes": ["A learned potential took the relaxation's first steps, and DFT finished it. No distortion of lower symmetry was looked for, except any that an order of spins or orbitals brings, so the crystal may be unstable against one.", "The values with spin–orbit coupling rest on a further run, with no atom moved and the spins started along c. All the others leave it out.", "The hull is built from a list of measured and predicted phases of these elements, in the same method. Most of those were relaxed by a learned potential and then loosely by DFT, which in a few left the potential's cell as it was.", "In our tests the cohesive energies of 22 transition metals missed by 0.4 eV per atom on average, and a compound carries its elements' errors in proportion.", "The states at the Fermi level are averaged over about 0.1 eV.", "A label such as Ni1 counts that element's sites, in the structure's order.", "The formation energy is relative to ferromagnetic fcc Ni, fcc Cu and rhombohedral Sb.", "Our list of phases has no other structure of this formula, so none was compared.", "r²SCAN can give a metal moments that are too large, or that the real one lacks, and can choose the wrong order."], "caution": "Some of these results are doubtful; see the notes after them.", "values": {"formation_energy_eV_per_atom": -0.067, "energy_above_hull_meV_per_atom": 35, "cohesive_energy_eV_per_atom": 4.26, "band_gap_eV": 0.0, "states_at_fermi_level_per_eV_per_atom": 0.52, "unenhanced_sommerfeld_coefficient_mJ_per_K2_per_mol_of_atoms": 1.22, "density_g_per_cm3": 9.74, "volume_Å3_per_atom": 12.2, "magnetic_order": "ferromagnetic", "kind_of_order_is_decided_in_this_method": false, "net_moment_μB_per_formula_unit": 1.25, "formation_energy_with_spin_orbit_eV_per_atom": -0.064, "band_gap_with_spin_orbit_eV": 0.0, "states_at_fermi_level_with_spin_orbit_per_eV_per_atom": 0.53, "dimensions_of_bonding": 3, "is_polar": false, "nearest_neighbours_Å": {"Ni–Cu": 2.46, "Ni–Ni": 2.46, "Ni–Sb": 2.56}, "neighbours": {"Ni1": "8 Ni at 2.46 Å and 4 Cu at 2.60 Å [cuboctahedron]", "Ni2, Ni3, Ni4 and Ni6": "8 Ni at 2.56 to 2.66 Å and 4 Sb at 2.59 to 2.66 Å [cuboctahedron]", "Ni5": "8 Ni (2 at 2.46, 4 at 2.60 and 2 at 2.66 Å), 2 Cu at 2.46 Å and 2 Sb at 2.56 Å [cuboctahedron]", "Cu": "12 Ni (8 at 2.46 and 4 at 2.60 Å) [cuboctahedron]", "Sb1 and Sb2": "12 Ni at 2.56 to 2.66 Å [cuboctahedron]"}, "shortest_distances_of_other_pairs_Å": {"Cu–Sb": 3.41, "Cu–Cu": 3.68, "Sb–Sb": 3.68}, "lowest_mixture_of_other_formulas": [{"formula": "Ni", "share_of_atoms": 0.55}, {"formula": "NiSb", "space_group": "P6_3/mmc", "share_of_atoms": 0.4, "formation_energy_eV_per_atom": -0.255, "structure_is_from": "the Materials Project"}, {"formula": "Cu", "share_of_atoms": 0.05}], "energy_above_that_mixture_meV_per_atom": 35}, "structure": {"cell": {"a": 3.68, "c": 18.019}, "sites": [["Ni", "1a", 0, 0, 0], ["Ni", "2e", 0, 0.5, 0.5], ["Ni", "2g", 0, 0, 0.1967], ["Ni", "2g", 0, 0, 0.3984], ["Ni", "4i", 0, 0.5, 0.0904], ["Ni", "4i", 0, 0.5, 0.2956], ["Cu", "1c", 0.5, 0.5, 0], ["Sb", "2h", 0.5, 0.5, 0.1893], ["Sb", "2h", 0.5, 0.5, 0.3969]], "relaxed_in": "r²SCAN", "before_relaxation": {"source": "a calculated one from the Alexandria database", "space_group": "P4/mmm", "cell": {"a": 3.708, "c": 18.206}, "sites": [["Ni", "1a", 0, 0, 0], ["Ni", "2e", 0, 0.5, 0.5], ["Ni", "2g", 0, 0, 0.1971], ["Ni", "2g", 0, 0, 0.3987], ["Ni", "4i", 0, 0.5, 0.0913], ["Ni", "4i", 0, 0.5, 0.2959], ["Cu", "1c", 0.5, 0.5, 0], ["Sb", "2h", 0.5, 0.5, 0.1892], ["Sb", "2h", 0.5, 0.5, 0.3968]]}}, "notes_on_the_results": {"notes": ["Another state ties with parallel spins, which are shown by convention.", "The relaxed crystal is itself among the listed phases, one from Alexandria.", "The magnetic order is undecided, since the lowest states are too close to rank with confidence."]}, "run_times": {"relaxation_and_ground_state": ["The learned potential PET-OMat, first guess at the structure, which DFT may not use (20 atoms): 12 s on 4 vCPUs (AMD EPYC).", "r²SCAN single point, 6 runs (20 atoms): from 19 s (128 k-points, light settings) to 2.6 min (128 k-points, spin-polarised, light settings) on 4 vCPUs (Intel Xeon), summing to 7.3 min.", "r²SCAN single point, 16 runs (spin-polarised): from 17 s (20 atoms, 196 k-points, light settings) to 5.2 min (40 atoms, 98 k-points, light settings) on 16 vCPUs, summing to 26 min.", "r²SCAN relaxation (20 atoms, 144 k-points, spin-polarised, 5 steps): 52 s on 16 vCPUs (Intel Xeon).", "r²SCAN single point with band energies (20 atoms, 900 k-points, bands at 124 k-points, spin-polarised): 2.7 min on 16 vCPUs (Intel Xeon).", "r²SCAN single point with density of states (20 atoms, 98 k-points, 784-point k-mesh for the density of states, spin-polarised): 36 s on 16 vCPUs (Intel Xeon).", "r²SCAN+SOC single point with density of states (20 atoms, 98 k-points, 784-point k-mesh for the density of states): 3.1 min on 16 vCPUs (Intel Xeon).", "Together these used 9.5 vCPU-hours."]}}